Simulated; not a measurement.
{"formula": "HfAu", "space_group": "P4/nmm", "property": "relaxed structure and ground state", "method": {"name": "BLYP", "program": "dft", "in_general": "The crystal is relaxed with density functional theory in a plane-wave PAW code, using BLYP, a GGA functional, with spin. DFT starts from a learned potential's guess (PET-MAD or PET-OMat) where that lies near the starting structure, and from the starting structure too where the guess goes far. A few collinear magnetic orders are tried wherever a moment survives, and the relaxation keeps the starting symmetry unless such an order lowers it. All this is at 0 K, for perfectly ordered crystals, without zero-point energy, spin–orbit coupling, a Hubbard U or long-range dispersion forces."}, "values": {"volume_Å3_per_atom": 20.63, "density_g_per_cm3": 15.11, "formation_energy_eV_per_atom": -0.55, "band_gap_eV": 0.0, "magnetic_order": "none"}, "structure": {"origin_choice": 2, "cell": {"a": 3.572, "c": 6.467}, "sites": [["Hf", "2c", 0.25, 0.25, 0.1462], ["Au", "2c", 0.25, 0.25, 0.6339]], "relaxed_in": "BLYP", "starting_structure": "a calculated one from the Materials Project", "before_relaxation": {"space_group": "P4/nmm", "origin_choice": 2, "cell": {"a": 3.484, "c": 6.321}, "sites": [["Hf", "2c", 0.25, 0.25, 0.1484], ["Au", "2c", 0.25, 0.25, 0.6286]]}}, "notes_on_the_results": {"notes": ["Relaxed HfAu: space group P4/nmm, 4 atoms in the primitive cell, 20.63 Å³ per atom, 15.11 g/cm³", "Neighbours: Hf has 6 Au (4 at 2.90, 1 at 3.15 and 1 at 3.31 Å) and 8 Hf (4 at 3.16 and 4 at 3.57 Å). Au has 6 Hf (4 at 2.90, 1 at 3.15 and 1 at 3.31 Å) and 4 Au at 3.06 Å.", "Formation energy: −0.550 eV per atom, from hcp Hf (space group P6_3/mmc) and fcc Au (space group Fm-3m).", "Magnetism: no moments. No lower state came from starting with parallel spins.", "Band gap (BLYP): none, so it is a metal. The density of states at the Fermi level, averaged over about 0.1 eV, is 0.52 per eV per atom."]}, "run_times": {"this_calculation": ["BLYP single point, 4 runs (4 atoms): from 4 s (384 k-points, light settings) to 11 s (384 k-points, spin-polarised, light settings) on 4 vCPUs, summing to 28 s.", "BLYP relaxation, 2 runs (4 atoms): 8 s (486 k-points, 6 steps) and 17 s (2,366 k-points, 5 steps) on 4 vCPUs (Intel Xeon).", "BLYP single point with band energies (4 atoms, 512 k-points, bands at 233 k-points): 10 s on 4 vCPUs (AMD EPYC).", "Together these used 4.2 vCPU-minutes."]}}